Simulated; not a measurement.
{"property": "hyperfine couplings of a paramagnetic defect, as ESR and ENDOR would see them", "host": "wurtzite AlN", "formula": "AlN", "defect": "Ca on a site of Al next to an interstitial H", "symbol": "Ca_Al–H_i", "charge": -1, "spin_S": "1/2", "method": "Every coupling is calculated by DFT, and not measured, in the plane-wave PAW program VASP 6.6.1 (a patched build), with the tensors as in Szász, Hornos, Marsman and Gali (Phys. Rev. B 88, 075202). Each is under its method's name: the screened hybrid HSE06; DD-PBE0, an unscreened hybrid with a share of 1/ε∞ = 0.236 of exact exchange (with ε∞ from r²SCAN in our DFT code); the meta-GGA r²SCAN; or the GGA PBEsol. With less exact exchange a trapped carrier tends to spread further. The cell has 160 sites, on r²SCAN's lattice from our DFT code, with the Γ point alone, a cutoff of 400 eV and the PAW files Al_GW, Ca_sv_GW, H and N. The starting structure and the spin came from an earlier search over sites, shapes and spins, in r²SCAN and HSE06 in our DFT code. HSE06 relaxed it at that spin, aiming at forces under 0.05 eV/Å. Each method was then made self-consistent at that one structure and spin, from HSE06's orbitals. To show the one k-point's error, which is probably smaller in the hybrids, PBEsol was also run on a 2×2×2 Monkhorst–Pack mesh. The contact term includes VASP's perturbative term for the core's polarisation at N, which VASP finds with a GGA's potential in every method. It leaves out the frozen core's polarisation at Al and Ca. The calculation is scalar-relativistic, with no spin–orbit coupling, and so has no g shift and no orbital term. It has no vibrations either. Nuclear spins, moments and abundances are from EasySpin's table, after Stone (IAEA INDC(NDS)-0658 and 0650).", "lab_check": "For nuclei other than transition-metal guests' own, the method passed its check against 73 measured couplings of 45 centres: HSE06's median error in a coupling's size was 7%, with 65 within 30%. DD-PBE0's was 7%, r²SCAN's 10% and PBEsol's 19%. HSE06's median error in 16 measured quadrupole couplings' sizes was 8%, and 58 of 71 centres had the point group of their source's model. Signs weren't checked, and many of the measured values were read from abstracts or from others' tables. Another 8 measured centres have no finished calculation.", "known_error": "In tests in HSE06 on a few centres, the largest coupling of the atom with the most spin changed by up to 7% in a cell twice as large (5 centres, in SiC, AlN, Si₃N₄ and HfO₂), by up to 3% with a higher cutoff and finer grids (9 centres), and by under 1% when relaxed further (10). In the first two of those tests, weaker couplings changed by up to 11% and 6%. All of those were at the Γ point. For five more centres in smaller cells of InGaZnO₄, In₂O₃ and ZnO, three of them at a mean-value point, the higher cutoff and finer grids changed none by over 4%. In narrower gaps the spin reaches further, and the errors are larger: for Se⁺ in Si, in PBEsol, 512 sites on a mesh changed the nearest Si's coupling by about 20%, and a weaker one by over a factor of two. Each PAW file was tested on a few small radicals or free ions, against all-electron X2C in PySCF in the same functional, with the coupling's operator by our own code. Each isotope below has VASP's error in a for the worst test with s-like spin, and for the worst with pure p or d spin, whose a comes from polarisation alone, where there was such a test. Those errors are percentages of the all-electron HSE06 value, and a positive one lies on the side away from zero. With p or d spin, much of r²SCAN's and PBEsol's difference from HSE06 in a is this error in the core's treatment, so b and the atoms' spins compare the functionals more fairly. The field gradients weren't tested in that way. Quadrupole couplings of B, Zn, Ga, Ge and In may be somewhat off. Searching 61 defects again, with three times the random moves, found a lower state at 7 of their 183 stable charges (4%).", "definitions": "Couplings are for H = S·A·I, with the state's whole spin S, and include the sign of the isotope's magnetic moment. The isotropic part a is the contact term. The axial part b is half of the dipolar principal value of largest size, so an axial tensor has a + 2b along its axis and a − b across it. At g = 2, 28.0 MHz splits a line by 1 mT. Vzz is the electric field gradient's principal value of largest size, and η is |Vxx − Vyy|/|Vzz|. In the methods other than HSE06, b and Vzz are from the principal values whose axes lie nearest to HSE06's. An atom's spin is the net spin, in electrons, of all the space that is nearer to it than to any other atom, so a vacancy's is shared among its neighbours. The parts by angular momentum are those within its PAW sphere, which misses much of a diffuse orbital and can take in some of a neighbour's. Places are in Å from the defect's middle. They and the axes are in the Cartesian frame of the primitive cell below. A small v is a vacancy.", "notes": ["In the search this charge was never the lowest, at any Fermi level in the gap, so it would be seen only out of equilibrium, as after light or irradiation.", "The quadrupole coupling of Al may be somewhat too small, through its PAW file."], "structure_in_HSE06": {"in_words": "One Ca lies on a 4-fold site of Al, with 4 N at 2.19 to 2.24 Å and 1 H at 2.27 Å. One H lies between the sites, with 3 Al at 2.00 to 2.10 Å, 4 N at 2.13 to 2.29 Å and 1 Ca at 2.27 Å. Those two atoms are 2.27 Å apart.", "atoms_as_element_x_y_z_spin": ["Ca -0.73 0.42 0.76 0.00", "H 0.73 -0.42 -0.76 0.51", "Al -0.71 -1.42 -1.71 0.00", "Al 0.87 1.33 -1.71 0.00", "Al 2.36 -1.36 -1.69 0.00", "N -0.74 -1.70 0.12 0.11", "N 1.09 1.49 0.12 0.11", "N 2.40 -1.38 0.23 0.05", "N -2.53 1.47 0.11 0.00", "N -0.73 0.43 2.99 0.00", "N -0.76 0.44 -2.26 0.06", "N 2.41 0.42 -2.33 0.03", "N 0.85 -2.30 -2.33 0.03", "Al 2.43 0.45 0.80 0.00", "Al 0.84 -2.34 0.79 0.00"]}, "spin_on_all_atoms_by_element": {"HSE06": {"Al": 0.07, "Ca": 0.0, "H": 0.51, "N": 0.43}, "DD-PBE0": {"Al": 0.07, "Ca": 0.0, "H": 0.5, "N": 0.43}, "r²SCAN": {"Al": 0.07, "Ca": 0.0, "H": 0.48, "N": 0.45}, "PBEsol": {"Al": 0.09, "Ca": 0.0, "H": 0.45, "N": 0.45}, "PBEsol on the mesh": {"Al": 0.09, "Ca": 0.01, "H": 0.45, "N": 0.46}}, "isotopes": {"¹H": {"I": "1/2", "γ/2π_MHz/T": 42.577, "natural_abundance_percent": 99.9885, "tests_on_radicals": {"with s-like spin": {"all_electron_a_in_HSE06_MHz": 1440, "VASP's_error_percent": {"HSE06": 0, "r²SCAN": 1, "PBEsol": 0}}}}, "⁴³Ca": {"I": "7/2", "γ/2π_MHz/T": -2.869, "Q_barn": -0.0408, "natural_abundance_percent": 0.135, "tests_on_radicals": {"with s-like spin": {"all_electron_a_in_HSE06_MHz": -299, "VASP's_error_percent": {"HSE06": 2, "r²SCAN": 3, "PBEsol": 3}}, "VASP's_error_in_b_in_HSE06_percent": -3}}, "²⁷Al": {"I": "5/2", "γ/2π_MHz/T": 11.103, "Q_barn": 0.1466, "natural_abundance_percent": 100.0, "tests_on_radicals": {"with s-like spin": {"all_electron_a_in_HSE06_MHz": 640, "VASP's_error_percent": {"HSE06": -1, "r²SCAN": -5, "PBEsol": 0}}, "with pure p spin": {"all_electron_a_in_HSE06_MHz": -118, "VASP's_error_percent": {"HSE06": 4, "r²SCAN": 11, "PBEsol": -4}}, "VASP's_error_in_b_in_HSE06_percent": 0}}, "¹⁴N": {"I": "1", "γ/2π_MHz/T": 3.078, "Q_barn": 0.02044, "natural_abundance_percent": 99.632, "tests_on_radicals": {"with s-like spin": {"all_electron_a_in_HSE06_MHz": 127, "VASP's_error_percent": {"HSE06": 2, "r²SCAN": 13, "PBEsol": 5}}, "with pure p spin": {"all_electron_a_in_HSE06_MHz": 26.2, "VASP's_error_percent": {"HSE06": 6, "r²SCAN": 67, "PBEsol": 22}}, "VASP's_error_in_b_in_HSE06_percent": 3}}}, "about_the_shells": "No symmetry was imposed on the runs. The approximate point group has those of the crystal's operations that keep the nearby atoms within 0.07 Å (0.2 Å in a flexible network, if its bonds match), and the main spins and their couplings within 15%, in HSE06 or on a mesh if one was run. Spins and tensors are averaged over it, since the supercell and its k-point often have less symmetry than the defect. Where they split like nuclei by more than that, the group found is too low. A shell is the nuclei of one element that lie about as far from the defect's middle and whose principal values match within about 5% of the largest, by symmetry or by chance. Its values are their mean, and its place, neighbours and axis are those of one of them. Only the defect's own atoms, those with the most spin and the most strongly coupled are given, and none that lies nearly as close to the defect's image in the next cell. The values are for one frozen structure, whose spin can be gathered on fewer atoms than ESR finds. A real centre that hops or tunnels between like distortions shows their average, and one on another of the host's sites may differ.", "approximate_point_group": "Cs", "shells": [{"nucleus": "¹H", "count": 1, "role": "the defect's own and the one with the most spin in HSE06", "place_Å": "0.73 -0.42 -0.76", "neighbours": "3 Al at 2.00 to 2.10 Å, 4 N at 2.13 to 2.29 Å and 1 Ca at 2.27 Å", "spin_on_each_atom": {"HSE06": 0.507, "DD-PBE0": 0.504, "r²SCAN": 0.485, "PBEsol": 0.448, "PBEsol on the mesh": 0.448}, "spin_in_its_sphere_in_HSE06": {"s": 0.279, "p": 0.001}, "isotropic_a_MHz": {"HSE06": 1066, "DD-PBE0": 1063, "r²SCAN": 1062, "PBEsol": 905, "PBEsol on the mesh": 905}, "axial_b_MHz": {"HSE06": 2.42, "DD-PBE0": 2.41, "r²SCAN": 2.58, "PBEsol": 2.12, "PBEsol on the mesh": 2.12}, "principal_values_in_HSE06_MHz": [1071, 1065, 1063]}, {"nucleus": "⁴³Ca", "count": 1, "role": "the defect's own", "place_Å": "-0.73 0.42 0.76", "from_the_nearest_atom_with_the_most_spin_Å": 2.27, "neighbours": "4 N at 2.19 to 2.24 Å and 1 H at 2.27 Å", "spin_on_each_atom": {"HSE06": 0.0, "DD-PBE0": 0.0, "r²SCAN": 0.0, "PBEsol": 0.004, "PBEsol on the mesh": 0.005}, "spin_in_its_sphere_in_HSE06": {"s": -0.001, "p": -0.001, "d": 0.001}, "isotropic_a_MHz": {"HSE06": 3.14, "DD-PBE0": 3.05, "r²SCAN": 2.43, "PBEsol": 0.27, "PBEsol on the mesh": 0.2}, "axial_b_MHz": {"HSE06": 0.04, "DD-PBE0": 0.04, "r²SCAN": 0.03, "PBEsol": 0.06, "PBEsol on the mesh": 0.06}, "principal_values_in_HSE06_MHz": [3.23, 3.1, 3.09], "quadrupole_coupling_eQVzz/h_MHz": {"HSE06": -0.88, "DD-PBE0": -0.89, "r²SCAN": -0.79, "PBEsol": -0.85, "PBEsol on the mesh": -0.87}, "η_in_HSE06": 0.37}, {"nucleus": "²⁷Al", "count": 2, "place_Å": "0.87 3.17 0.80", "from_the_nearest_atom_with_the_most_spin_Å": 3.91, "neighbours": "4 N at 1.82 to 1.91 Å", "spin_on_each_atom": {"HSE06": 0.015, "DD-PBE0": 0.015, "r²SCAN": 0.016, "PBEsol": 0.016, "PBEsol on the mesh": 0.016}, "spin_in_its_sphere_in_HSE06": {"s": 0.004, "p": 0.008, "d": 0.003}, "isotropic_a_MHz": {"HSE06": 37.6, "DD-PBE0": 38.2, "r²SCAN": 40.8, "PBEsol": 41.8, "PBEsol on the mesh": 37.4}, "axial_b_MHz": {"HSE06": 3.91, "DD-PBE0": 3.93, "r²SCAN": 4.08, "PBEsol": 3.99, "PBEsol on the mesh": 4.07}, "principal_values_in_HSE06_MHz": [45.4, 33.8, 33.6], "axis_of_b_in_HSE06": "-0.20 0.91 0.35", "quadrupole_coupling_eQVzz/h_MHz": {"HSE06": -4.21, "DD-PBE0": -4.21, "r²SCAN": -4.03, "PBEsol": -4.06, "PBEsol on the mesh": -4.04}, "η_in_HSE06": 0.86}, {"nucleus": "¹⁴N", "count": 2, "place_Å": "-0.74 -1.70 0.12", "from_the_nearest_atom_with_the_most_spin_Å": 2.13, "neighbours": "3 Al at 1.82 to 1.85 Å and 1 Ca at 2.21 Å", "spin_on_each_atom": {"HSE06": 0.111, "DD-PBE0": 0.111, "r²SCAN": 0.117, "PBEsol": 0.114, "PBEsol on the mesh": 0.113}, "spin_in_its_sphere_in_HSE06": {"s": 0.007, "p": 0.079}, "isotropic_a_MHz": {"HSE06": 17.4, "DD-PBE0": 17.3, "r²SCAN": 19.9, "PBEsol": 14.3, "PBEsol on the mesh": 13.4}, "core's_part_of_a_in_HSE06_MHz": -5.71, "axial_b_MHz": {"HSE06": 6.01, "DD-PBE0": 6.01, "r²SCAN": 6.38, "PBEsol": 5.9, "PBEsol on the mesh": 5.88}, "principal_values_in_HSE06_MHz": [29.4, 11.4, 11.4], "axis_of_b_in_HSE06": "0.61 0.72 -0.33", "quadrupole_coupling_eQVzz/h_MHz": {"HSE06": -1.22, "DD-PBE0": -1.22, "r²SCAN": -1.19, "PBEsol": -1.09, "PBEsol on the mesh": -1.1}, "η_in_HSE06": 0.36}, {"nucleus": "²⁷Al", "count": 1, "place_Å": "3.94 -2.28 0.80", "from_the_nearest_atom_with_the_most_spin_Å": 4.02, "neighbours": "4 N at 1.88 to 1.90 Å", "spin_on_each_atom": {"HSE06": 0.009, "DD-PBE0": 0.009, "r²SCAN": 0.01, "PBEsol": 0.01, "PBEsol on the mesh": 0.009}, "spin_in_its_sphere_in_HSE06": {"s": 0.003, "p": 0.005, "d": 0.001}, "isotropic_a_MHz": {"HSE06": 23.8, "DD-PBE0": 24.1, "r²SCAN": 25.5, "PBEsol": 27.2, "PBEsol on the mesh": 22.0}, "axial_b_MHz": {"HSE06": 2.2, "DD-PBE0": 2.21, "r²SCAN": 2.23, "PBEsol": 2.23, "PBEsol on the mesh": 2.3}, "principal_values_in_HSE06_MHz": [28.2, 21.6, 21.6], "axis_of_b_in_HSE06": "0.84 -0.49 0.23", "quadrupole_coupling_eQVzz/h_MHz": {"HSE06": 2.01, "DD-PBE0": 2.01, "r²SCAN": 1.99, "PBEsol": 1.95, "PBEsol on the mesh": 1.95}, "η_in_HSE06": 0.37}, {"nucleus": "¹⁴N", "count": 1, "place_Å": "-0.76 0.44 -2.26", "from_the_nearest_atom_with_the_most_spin_Å": 2.29, "neighbours": "4 Al at 1.90 to 1.94 Å", "spin_on_each_atom": {"HSE06": 0.059, "DD-PBE0": 0.059, "r²SCAN": 0.061, "PBEsol": 0.06, "PBEsol on the mesh": 0.061}, "spin_in_its_sphere_in_HSE06": {"s": 0.004, "p": 0.041}, "isotropic_a_MHz": {"HSE06": 10.4, "DD-PBE0": 10.3, "r²SCAN": 11.7, "PBEsol": 8.98, "PBEsol on the mesh": 8.04}, "core's_part_of_a_in_HSE06_MHz": -2.94, "axial_b_MHz": {"HSE06": 3.28, "DD-PBE0": 3.28, "r²SCAN": 3.39, "PBEsol": 3.1, "PBEsol on the mesh": 3.21}, "principal_values_in_HSE06_MHz": [16.9, 7.13, 7.09], "axis_of_b_in_HSE06": "0.68 -0.39 0.62", "quadrupole_coupling_eQVzz/h_MHz": {"HSE06": 0.13, "DD-PBE0": 0.14, "r²SCAN": 0.15, "PBEsol": 0.15, "PBEsol on the mesh": 0.13}, "η_in_HSE06": 0.63}, {"nucleus": "¹⁴N", "count": 1, "place_Å": "2.40 -1.38 0.23", "from_the_nearest_atom_with_the_most_spin_Å": 2.16, "neighbours": "4 Al at 1.88 to 1.92 Å", "spin_on_each_atom": {"HSE06": 0.048, "DD-PBE0": 0.048, "r²SCAN": 0.048, "PBEsol": 0.048, "PBEsol on the mesh": 0.049}, "spin_in_its_sphere_in_HSE06": {"s": 0.004, "p": 0.033}, "isotropic_a_MHz": {"HSE06": 9.89, "DD-PBE0": 9.83, "r²SCAN": 10.9, "PBEsol": 8.55, "PBEsol on the mesh": 7.56}, "core's_part_of_a_in_HSE06_MHz": -2.38, "axial_b_MHz": {"HSE06": 2.75, "DD-PBE0": 2.75, "r²SCAN": 2.8, "PBEsol": 2.58, "PBEsol on the mesh": 2.7}, "principal_values_in_HSE06_MHz": [15.4, 7.16, 7.13], "axis_of_b_in_HSE06": "0.73 -0.42 0.54", "quadrupole_coupling_eQVzz/h_MHz": {"HSE06": -0.15, "DD-PBE0": -0.15, "r²SCAN": -0.15, "PBEsol": -0.14, "PBEsol on the mesh": -0.13}, "η_in_HSE06": 0.23}, {"nucleus": "²⁷Al", "count": 2, "place_Å": "-0.71 -1.42 -1.71", "from_the_nearest_atom_with_the_most_spin_Å": 2.0, "neighbours": "4 N at 1.85 to 1.94 Å and 1 H at 2.00 Å", "spin_on_each_atom": {"HSE06": 0.002, "DD-PBE0": 0.002, "r²SCAN": 0.001, "PBEsol": 0.005, "PBEsol on the mesh": 0.006}, "spin_in_its_sphere_in_HSE06": {"s": -0.001, "p": -0.003, "d": 0.005}, "isotropic_a_MHz": {"HSE06": -10.0, "DD-PBE0": -9.54, "r²SCAN": -7.27, "PBEsol": 0.23, "PBEsol on the mesh": 1.66}, "axial_b_MHz": {"HSE06": 0.97, "DD-PBE0": 0.96, "r²SCAN": 0.8, "PBEsol": 1.16, "PBEsol on the mesh": 1.17}, "principal_values_in_HSE06_MHz": [-11.2, -10.8, -8.08], "axis_of_b_in_HSE06": "0.90 0.32 0.30", "quadrupole_coupling_eQVzz/h_MHz": {"HSE06": 2.35, "DD-PBE0": 2.34, "r²SCAN": 2.23, "PBEsol": 2.22, "PBEsol on the mesh": 2.2}, "η_in_HSE06": 0.75}], "agreement_between_methods": {"about": "Each is against HSE06. The overlap is 1 − Σ|s − s′|/Σ(|s| + |s′|) over all atoms, and is 1 where their spins are the same. The counts and the mean are over the shells above that have a principal value of 5 MHz or more in HSE06, and the mean is of the changes' sizes, in the principal value whose axis lies nearest to that of HSE06's largest. DD-PBE0 has nearly HSE06's share of exact exchange in this host, so their agreement is little test.", "DD-PBE0": {"overlap_of_the_atoms'_spins": 1.0, "shells_with_the_same_sign_of_a": "7 of 7", "same_strongest_shell": true, "mean_change_in_the_largest_principal_value_percent": 1}, "r²SCAN": {"overlap_of_the_atoms'_spins": 0.97, "shells_with_the_same_sign_of_a": "7 of 7", "same_strongest_shell": true, "mean_change_in_the_largest_principal_value_percent": 10}, "PBEsol": {"overlap_of_the_atoms'_spins": 0.94, "shells_with_the_same_sign_of_a": "6 of 7", "same_strongest_shell": true, "mean_change_in_the_largest_principal_value_percent": 23}}, "host_crystal": {"space_group": "P6_3mc", "primitive_cell_Å": ["3.1071 0.0000 0.0000", "-1.5536 2.6908 0.0000", "0.0000 0.0000 4.9789"], "supercell_matrix": [[-4, 0, 0], [1, -2, 2], [2, 5, 0]], "nearest_image_Å": 12.4}, "run_times": ["a rough start in PBEsol or PBEsol+U, an HSE06 relaxation, and the couplings in HSE06 and then in the three other methods, and in PBEsol on a mesh, in VASP (161 atoms): 2,617 s on 16 vCPUs (AMD EPYC)."]}